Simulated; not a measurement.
{"formula": "CdGaSbS", "space_group": "R3m", "property": "barrier to an ion's migration", "of": {"ion": "S", "charge": -2, "mechanism": "vacancy", "path": "the easiest"}, "method": {"name": "r²SCAN+rVV10 in a supercell, on paths from nudged elastic bands in the learned potential PET-MAD", "program": "The DFT code, with UPET 0.3.1 and ASE 3.30 for the paths", "known_error": "For doubly charged ions in crystals without moments we have compared only four barriers with measurements, which plain r²SCAN missed by 0.1 to 0.3 eV, three of them too low."}, "notes": ["The values leave out spin–orbit coupling.", "The remaining notes are on the crystal's structure and ground state.", "Without spin–orbit coupling, a narrow gap in r²SCAN+rVV10 of a compound of Sb, Te, Hg or Tl can be too wide as well as too narrow.", "With spin–orbit coupling a gap in r²SCAN+rVV10 is usually too narrow, so it needn't be nearer the real one than the gap without."], "values": {"barrier_eV": null}, "structure": {"cell": {"a": 4.239, "c": 20.65}, "sites": [["Cd", "3a", 0, 0, 0], ["Ga", "3a", 0, 0, 0.489], ["Sb", "3a", 0, 0, 0.8655], ["S", "3a", 0, 0, 0.3762]], "relaxed_in": "r²SCAN+rVV10", "starting_structure": "a calculated one, made by putting other elements into a structure from the Materials Project or the Crystallography Open Database and relaxing it with the learned potential PET-OMat"}, "ground_state": {"method": "r²SCAN+rVV10", "program": "dft", "energy_above_hull_meV_per_atom": 14, "magnetic_order": "none"}, "notes_on_the_results": {"notes": ["No barrier is given, since with the charge of S as a simple ion, the vacancy's supercell has no gap left, so either that isn't its charge or the supercell is too small.", "The search ran in the learned potential PET-MAD, in a supercell of 64 atoms that repeats every 12.0 Å, with the crystal's lattice held. The vacancy is made by removing S²⁻, against a uniform background charge.", "Energies are counted from the vacancy's lowest form, and the potential's values, in the same supercell, are in brackets. Those values and all of the potential's other figures below come from structures that the potential relaxed and DFT didn't. The hop calculated in r²SCAN+rVV10 is one of 4.24 Å along a, with its saddle at 0.80 eV (2.58).", "DFT's steps broke off before they had settled the saddle at 0.80 eV, so that energy is only the last step's, and is no result. The potential's own energies, on structures that it relaxed and DFT didn't, give 2.58 eV in this supercell. Taken as they stand, DFT's give a path in the ab plane at 0.80 eV. That figure comes from a run that broke down, so it is no result.", "In the supercell the potential has 2.58 eV for the saddle that limits its own easiest path, and on the same structures, with no atom moved, a second potential, PET-OMat, has 2.19 eV."]}, "run_times": {"this_property": ["The learned potential PET-MAD, relaxations and nudged elastic bands for a vacancy's hops, then single points of the smaller cell in PET-OMat (63 atoms, at least 1 path, minima and saddles relaxed again with 255 atoms): 4.8 min on 16 vCPUs (AMD EPYC).", "The learned potential PET-MAD, finite-difference Hessian to precondition DFT's steps, 2 runs (63 atoms): 60 s each on 4 vCPUs (AMD EPYC).", "r²SCAN+rVV10 single point, 13 runs (63 atoms, 4 k-points, charged cell): 12 to 34 s each on 16 vCPUs, summing to 4.1 min.", "Together these used 2.5 vCPU-hours."]}}